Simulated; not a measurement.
{"formula": "Bi3Ga5O12", "space_group": "Ia-3d", "property": "point defect", "of": {"defect": "O vacancy"}, "method": {"name": "HSE06 supercell at one k-point, with the atoms held where r²SCAN left them after a search in PBEsol, and corrected for its size", "program": "VASP 6.6.1, with our DFT code for the band gap and the permittivities, and pydefect 0.10.1 for the correction", "known_error": "Seven anion vacancies' levels were 0.5 eV from measured ones on average."}, "notes": ["Charges from +2 to 0 were calculated, in a supercell of 80 atoms whose images lie 10.9 Å apart. There, at one mean-value k-point, away from Γ, VASP relaxed eight defect structures with PBEsol, and then, with r²SCAN, the best at each charge that the defect held. A relaxation stops, often at its first step in the second functional, once it is predicted to gain under 4 meV more in the first or 8 meV in the second, and that gain is counted. One that runs out of steps may have up to 50 meV left. The size correction (after Kumagai and Oba) uses a static permittivity of 54.", "Only the nearest neighbours are listed, so longer bonds may be left out.", "In such a compound of Bi, HSE06's gap may be too wide as well as too narrow, and the levels' depths err with it.", "The remaining notes are on the crystal's structure and ground state.", "With spin–orbit coupling a gap in r²SCAN is usually too narrow, so it needn't be nearer the real one than the gap without."], "caution": "Some of these results are doubtful; see the notes after them.", "structure": {"cell": {"a": 12.534}, "sites": [["Bi", "24c", 0.125, 0, 0.25], ["Ga", "16a", 0, 0, 0], ["Ga", "24d", 0.375, 0, 0.25], ["O", "96h", 0.0311, 0.0514, 0.6478]], "relaxed_in": "r²SCAN", "starting_structure": "a calculated one from the Alexandria database"}, "values": {"host_band_gap_eV": 4.41, "stable_charges": [2, 0], "further_charges_may_be_stable": true, "transition_levels": [{"charges": "+2/0", "above_valence_band_eV": 2.28, "below_conduction_band_eV": 2.13}]}, "ground_state": {"method": "r²SCAN", "program": "our DFT code", "energy_above_hull_meV_per_atom": 25, "magnetic_order": "none"}, "notes_on_the_results": {"notes": ["VASP then ran HSE06 on three of the defect's structures and on the perfect cell, with the atoms held. Those are the states that were stable in r²SCAN or might become so, and the hybrid hasn't tested any other charge. The valence-band top is the perfect cell's highest level, moved by r²SCAN's step from its k-point to the true top, and the gap of 4.4 eV is HSE06's by our DFT code. These values leave out spin–orbit coupling, which narrows the ground state's gap by 0.59 eV.", "As the Fermi level rises through the gap, the defect's charge goes from +2 to 0. (+2/0) lies 2.28 eV above the valence-band top and 2.13 eV below the conduction-band bottom. It takes more than one electron at once (negative U), and there the charge +1 lies 0.25 eV higher. No negative state was found to be stable in the gap.", "Counting from the valence-band top, the study from r²SCAN's energies, in the same gap, has (+2/0) at 2.13 eV.", "At a charge of +2, one Ga atom nearby moves 1.0 Å away from the site, and then has 4 O at 1.80 to 2.01 Å. At a charge of 0, its 2 nearest Ga (at first 1.86 to 2.00 Å away) move by up to 0.1 Å outwards and 0.3 Å inwards.", "No run was made at a negative charge, since the search stops where PBEsol shows no level of the defect's own for more electrons, so such a state isn't ruled out.", "The remaining notes are on the crystal's structure and ground state.", "The ground state's band edges weren't searched for again with spin–orbit coupling, so its gap with that may be too wide.", "Without spin–orbit coupling, a wide gap in r²SCAN of an oxide of Bi is typically within about 10% of the measured edge of absorption."]}, "run_times": {"this_property": ["Our DFT code, r²SCAN single point (80 atoms, 3×3×3 k-mesh): 11 s on 16 vCPUs (AMD EPYC).", "Our DFT code, HSE06 single point with band energies (80 atoms, 2×2×2 k-mesh, bands at 2 k-points): 6.7 min on 32 vCPUs (Intel Xeon).", "Our DFT code, r²SCAN single point with band energies (80 atoms, 3×3×3 k-mesh, bands at 4 k-points): 14 s on 16 vCPUs (AMD EPYC).", "Our DFT code, r²SCAN DFPT Γ-point phonons, permittivity and Born charges with their ground state (80 atoms, 3×3×3 k-mesh, further k-points of its own for the field's response): 8.0 min on 16 vCPUs (AMD EPYC).", "pydefect, finite-size charge corrections, 8 runs: 2 to 3 s each on 4 vCPUs (AMD EPYC), summing to 18 s.", "Its runs, timed or not, include those on the perfect crystal, and the semilocal search for the defect's structures."]}}